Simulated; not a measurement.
{"formula": "Bi3O5", "space_group": "P-1", "property": "Seebeck coefficient against doping and temperature", "of": {"carriers": "electrons"}, "method": {"name": "Boltzmann equation at a constant relaxation time, on r²SCAN's bands with spin–orbit coupling", "program": "The DFT code and BoltzTraP2 26.3.1", "known_error": "In our only tests with gaps over 1 eV in r²SCAN, on three oxides and TiCoSb, whose gaps reach 2.2 eV, it fell short of all 14 measured coefficients, typically by a third."}, "notes": ["BoltzTraP2 interpolated the bands from 607 k-points that symmetry leaves distinct, and misses further points near the edges by about 1 meV.", "Each mass is that of one parabolic band with as many electrons and the same conductivity or Seebeck coefficient.", "The values without an axis are for grains of all orientations side by side. In so low a symmetry the axes are the conductivity's principal ones, which are found anew at each doping and temperature.", "While one sign of carrier conducts, the coefficient depends on how the relaxation time changes with energy, and not on its length. The second set of values has scattering in proportion to the density of states, which in doped crystals missed measurements by more, nearly always falling short, and sometimes had the wrong sign.", "The highest power factor is sought among the dopings of 10¹⁷ to 10²¹ per cm³ that give the coefficient the carriers' own sign, and leave the Fermi level within 0.5 eV of the gap.", "Doping only moves the Fermi level in the static crystal's bands, which is crude at 10²¹ per cm³. Phonon drag and polarons are left out, and whether the crystal can be so doped or so heated isn't calculated.", "The remaining notes are on the crystal's structure and ground state.", "The gap in r²SCAN is typically 20 to 30% too narrow, by our tests."], "structure": {"cell": {"a": 5.748, "b": 6.689, "c": 8.087, "alpha": 69.87, "beta": 89.49, "gamma": 67.78}, "sites": [["Bi", "1a", 0, 0, 0], ["Bi", "1b", 0, 0, 0.5], ["Bi", "2i", 0.2915, 0.4031, 0.1604], ["Bi", "2i", 0.3288, 0.3581, 0.6457], ["O", "2i", 0.0712, 0.3017, 0.9735], ["O", "2i", 0.096, 0.3402, 0.3839], ["O", "2i", 0.1451, -0.0024, 0.768], ["O", "2i", 0.3573, 0.7228, 0.1444], ["O", "2i", 0.3922, 0.6845, 0.5502]], "relaxed_in": "r²SCAN", "starting_structure": "a calculated one from the Alexandria database"}, "values": {"net_doping_per_cm3": [1e+18, 1e+19, 1e+20, 1e+21], "seebeck_coefficient_microvolt_per_K": {"300 K": [-649, -452, -260, -96], "600 K": [-727, -528, -331, -136], "900 K": [-748, -556, -357, -155]}, "seebeck_coefficient_with_scattering_by_density_of_states_microvolt_per_K": {"300 K": [-577, -380, -196, -92], "600 K": [-698, -500, -306, -139], "900 K": [-742, -548, -351, -160]}, "seebeck_coefficient_by_axis_microvolt_per_K": {"best conducting": {"300 K": [-665, -468, -276, -105], "600 K": [-738, -539, -341, -141], "900 K": [-754, -560, -361, -156]}, "second": {"300 K": [-609, -412, -219, -55], "600 K": [-684, -485, -288, -101], "900 K": [-711, -527, -329, -139]}, "third": {"300 K": [-618, -420, -227, -61], "600 K": [-697, -499, -303, -124], "900 K": [-738, -557, -361, -181]}}, "conductivity_over_relaxation_time_1e18_per_ohm_m_s": {"300 K": [0.02, 0.2, 1.9, 18], "600 K": [0.018, 0.18, 1.7, 16], "900 K": [0.016, 0.16, 1.6, 15]}, "conductivity_over_relaxation_time_by_axis_1e18_per_ohm_m_s": {"best conducting": {"300 K": [0.041, 0.41, 4.2, 43], "600 K": [0.042, 0.42, 4.2, 41], "900 K": [0.04, 0.39, 3.9, 37]}, "second": {"300 K": [0.013, 0.13, 1.2, 7.2], "600 K": [0.0084, 0.084, 0.8, 5.8], "900 K": [0.0065, 0.064, 0.62, 5.1]}, "third": {"300 K": [0.0044, 0.044, 0.41, 2.5], "600 K": [0.003, 0.03, 0.29, 2.2], "900 K": [0.0026, 0.025, 0.25, 2.2]}}, "undoped_seebeck_coefficient_microvolt_per_K": {"900 K": -358}, "undoped_seebeck_coefficient_with_scattering_by_density_of_states_microvolt_per_K": {"900 K": -508}, "undoped_seebeck_coefficient_by_axis_microvolt_per_K": {"best conducting": {"900 K": -519}, "second": {"900 K": 65}, "third": {"900 K": 71}}, "undoped_conductivity_over_relaxation_time_1e18_per_ohm_m_s": {"900 K": 0.0019}, "undoped_conductivity_over_relaxation_time_by_axis_1e18_per_ohm_m_s": {"best conducting": {"900 K": 0.0041}, "second": {"900 K": 0.0011}, "third": {"900 K": 0.00046}}, "undoped_carriers_of_each_sign_per_cm3": {"900 K": 8.1e+16}, "fermi_level_above_the_conduction_band_bottom_eV": {"300 K": [-0.13, -0.07, 0.0, 0.1], "600 K": [-0.31, -0.19, -0.07, 0.08], "900 K": [-0.52, -0.34, -0.16, 0.06]}, "conductivity_mass_in_electron_masses": {"300 K": [1.4, 1.4, 1.5, 1.6], "600 K": [1.6, 1.6, 1.6, 1.7], "900 K": [1.8, 1.8, 1.8, 1.9]}, "seebeck_mass_in_electron_masses": {"300 K": [3.3, 3.4, 3.4, 3.4], "600 K": [3.0, 3.0, 3.0, 2.6], "900 K": [2.5, 2.5, 2.5, 2.1]}, "highest_power_factor_over_relaxation_time_1e10_W_per_m_K2_s": {"300 K": 19, "600 K": 32, "900 K": 38}, "doping_at_that_power_factor_per_cm3": {"300 K": 5e+20, "600 K": 6e+20, "900 K": 7e+20}, "seebeck_coefficient_at_that_power_factor_microvolt_per_K": {"300 K": -141, "600 K": -178, "900 K": -186}, "gap_of_these_bands_eV": 1.46}, "ground_state": {"method": "r²SCAN", "program": "dft", "energy_above_hull_meV_per_atom": 64, "magnetic_order": "none"}, "notes_on_the_results": {"notes": ["The bands have a gap of 1.46 eV, against a gap of 1.52 eV without spin–orbit coupling.", "Within 0.3 eV of their bottom, the conduction bands have minima at a point near k = (−0.08, 0.35, 0.44) (2 valleys). Here k is in the reciprocal axes of the conventional cell. Valleys with a barrier of under 15 meV between them count as one.", "The undoped values hang on the gap, and the coefficient above all on the assumption that electrons and holes have the same relaxation time. At 900 K they hold only for a perfect crystal, since a real one's defects can outnumber so few carriers. At 300 and 600 K the gap is too wide for the sums to give them."]}, "run_times": {"this_property": ["r²SCAN+SOC single point with band energies, 5 runs (16 atoms, 48 k-points): from 44 s (bands at 82 k-points) to 67 s (bands at 151 k-points) on 16 vCPUs (AMD EPYC), summing to 4.7 min.", "BoltzTraP2, band interpolation and Boltzmann transport (16 atoms, 8 bands, 607 irreducible k-points): 9 s on 4 vCPUs (AMD EPYC).", "BoltzTraP2, band interpolation and search for valleys (16 atoms, 8 bands, 607 irreducible k-points): 6 s on 4 vCPUs (AMD EPYC).", "Together these used 76 vCPU-minutes."]}}